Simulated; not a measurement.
{"formula": "Cs2HfSe3", "space_group": "Cmcm", "property": "relaxed structure and formation energy", "method": {"name": "r²SCAN+rVV10", "program": "dft", "known_error": "On compounds with a large volume per atom in our tests, it missed measured formation enthalpies by 0.06 eV per atom and volumes by 1.7% on average. Its competing phases and elements may have used any of our builds. Put on one zero, their energies agreed within 0.13 meV per atom in nine of ten, but about one magnetic run in fifty ended in another state."}, "notes": ["A learned potential took the relaxation's first steps, and DFT finished it. No distortion of lower symmetry was looked for, except any that an order of spins or orbitals brings, so the crystal may be unstable against one.", "The values with spin–orbit coupling rest on a further run, with no atom moved. All the others leave it out.", "The hull is built from a list of measured and predicted phases of these elements, in the same method. Most of those were relaxed by a learned potential and then loosely by DFT, which in a few left the potential's cell as it was.", "In our tests the cohesive energies of 22 transition metals missed by 0.4 eV per atom on average, and a compound carries its elements' errors in proportion.", "A label such as Se1 counts that element's sites, in the structure's order.", "The formation energy is relative to bcc Cs, hcp Hf and trigonal Se.", "Our list of phases has no other structure of this formula, so none was compared.", "The gap in r²SCAN+rVV10 is typically 20 to 30% too narrow, by our tests."], "values": {"formation_energy_eV_per_atom": -1.623, "energy_above_hull_meV_per_atom": 0, "cohesive_energy_eV_per_atom": 4.35, "band_gap_eV": 1.89, "gap_is_direct": true, "least_direct_gap_eV": 1.89, "density_g_per_cm3": 5.18, "volume_Å3_per_atom": 36.41, "magnetic_order": "none", "formation_energy_with_spin_orbit_eV_per_atom": -1.623, "band_gap_with_spin_orbit_eV": 1.86, "least_direct_gap_with_spin_orbit_eV": 1.86, "dimensions_of_bonding": 3, "is_polar": false, "nearest_neighbours_Å": {"Hf–Se": 2.47, "Cs–Se": 3.59}, "neighbours": {"Cs": "7 Se (2 at 3.59, 3 at 3.66 and 2 at 4.06 Å) and 1 Cs at 3.98 Å [1 more Se at 4.80 Å]", "Hf": "5 Se (1 at 2.47 and 4 at 2.63 Å) [HfSe₅ square pyramid]", "Se1": "1 Hf at 2.47 Å and 6 Cs (2 at 3.66 and 4 at 4.06 Å)", "Se2": "2 Hf at 2.63 Å (94° apart) and 4 Cs (2 at 3.59 and 2 at 3.66 Å)"}, "shortest_distances_of_other_pairs_Å": {"Hf–Hf": 3.86}, "lowest_mixture_of_other_formulas": [{"formula": "Cs4HfSe4", "space_group": "P-43n", "share_of_atoms": 0.75, "formation_energy_eV_per_atom": -1.556, "structure_is_by_analogy": true}, {"formula": "HfSe2", "space_group": "P-3m1", "share_of_atoms": 0.25, "formation_energy_eV_per_atom": -1.545, "structure_is_from": "the Materials Project"}], "energy_above_that_mixture_meV_per_atom": -70}, "structure": {"cell": {"a": 12.976, "b": 9.509, "c": 7.082}, "sites": [["Cs", "8g", 0.1535, 0.1633, 0.25], ["Hf", "4c", 0, 0.5805, 0.25], ["Se", "4c", 0, 0.8399, 0.25], ["Se", "8e", 0.3623, 0, 0]], "relaxed_in": "r²SCAN+rVV10", "before_relaxation": {"source": "a calculated one, made by putting other elements into a structure from the Materials Project or the Crystallography Open Database and relaxing it with the learned potential PET-OMat", "space_group": "Cmcm", "cell": {"a": 13.511, "b": 9.579, "c": 7.167}, "sites": [["Cs", "8g", 0.1552, 0.1594, 0.25], ["Hf", "4c", 0, 0.5804, 0.25], ["Se", "4c", 0, 0.8392, 0.25], ["Se", "8e", 0.3667, 0, 0]]}}, "notes_on_the_results": {"notes": ["Through its 5 Se, Hf shares edges with 2 Hf. That count leaves out Cs.", "The relaxed crystal is itself among the listed phases, one built by analogy with a form of Cs₂ZrSe₃.", "No moments survive from a start with parallel spins.", "The band gap is direct, at the zone-boundary point k = (1, 0, 0). Here k is in the reciprocal axes of the conventional cell."]}, "run_times": {"relaxation_and_ground_state": ["The learned potential PET-MAD, first guess at the structure, which DFT may not use (12 atoms): 13 s on 4 vCPUs (Intel Xeon).", "r²SCAN+rVV10 single point, 2 runs (12 atoms): 12 s (24 k-points, spin-polarised) and 16 s (16 k-points) on 4 vCPUs (Intel Xeon).", "r²SCAN+rVV10 relaxation, 2 runs (12 atoms): 16 s (90 k-points, 2 steps) and 27 s (24 k-points, 6 steps) on 4 vCPUs (AMD EPYC).", "r²SCAN+rVV10 single point with band energies (12 atoms, 24 k-points, bands at 58 k-points): 14 s on 16 vCPUs (AMD EPYC).", "r²SCAN+rVV10 single point with band energies (12 atoms, 24 k-points, bands at 4 k-points): 22 s on 4 vCPUs (Intel Xeon Platinum 8175M).", "r²SCAN+rVV10+SOC single point with band energies (12 atoms, 16 k-points, bands at 10 k-points): 1.7 min on 4 vCPUs (Intel Xeon Platinum 8175M).", "Together these used 18 vCPU-minutes."]}}